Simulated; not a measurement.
{"formula": "La2GeTaN5", "space_group": "Cmc2_1", "property": "refractive index and optical absorption", "method": {"name": "r²SCAN by independent particles, moved to HSE06's gap, without excitons, local fields, phonons or spin–orbit coupling", "program": "dft", "known_error": "In our tests on 54 crystals with direct gaps over 1.2 eV, it missed the refractive index measured below the gap by 3% on average, while Abbe numbers were about a quarter too high, and absorption near the edge was often only half the measured."}, "notes": ["r²SCAN misplaces the f levels of La, so the transitions from or to them are unreliable.", "The onsets share the error of HSE06's gap. In our tests on 150 semiconductors to which it gave 1 to 4 eV, HSE06 missed the measured gap by 0.3 eV on average, and was up to about 1 eV too narrow in ionic ones.", "Coordinates of k are in the reciprocal axes of the conventional cell."], "caution": "Some of these results are doubtful; see the notes after them.", "values": {"refractive_index_at_long_wavelengths": 2.75, "electronic_permittivity": 7.55, "refractive_index_at_589_nm": 2.99, "refractive_index_at_589_nm_by_polarisation": {"along a": 3.16, "along b": 2.91, "along c": 2.88}, "birefringence_at_long_wavelengths": 0.223, "birefringence_at_589_nm": 0.278, "abbe_number": null, "onset_of_direct_absorption_at_1_per_μm_eV": 1.88, "onset_above_band_gap_eV": 0.43, "onset_of_direct_absorption_at_10_per_μm_eV": 2.99, "direct_absorption_at_589_nm_per_μm": 2.2, "efficiency_of_an_ideal_solar_cell_0.5_μm_thick_by_direct_absorption_percent": 17.8}, "structure": {"cell": {"a": 3.255, "b": 14.723, "c": 10.397}, "sites": [["La", "4a", 0, 0.1121, 0], ["La", "4a", 0, 0.1264, 0.3805], ["Ge", "4a", 0, 0.4472, 0.2376], ["Ta", "4a", 0, 0.2171, 0.6685], ["N", "4a", 0, 0.0473, 0.6441], ["N", "4a", 0, 0.2876, 0.0399], ["N", "4a", 0, 0.3199, 0.2997], ["N", "4a", 0, 0.3443, 0.6858], ["N", "4a", 0, 0.499, 0.8962]], "relaxed_in": "r²SCAN", "starting_structure": "a calculated one from the Alexandria database"}, "ground_state": {"method": "r²SCAN", "program": "dft", "energy_above_hull_meV_per_atom": 74, "magnetic_order": "none"}, "notes_on_the_results": {"notes": ["Every transition is moved up by 0.56 eV, which makes the least direct gap 1.76 eV, as in HSE06. The band gap in HSE06 is 1.46 eV, and without phonons nothing is absorbed between the two.", "The transition across r²SCAN's least direct gap, at a point near k = (0, 0.61, 0), is forbidden or nearly so: its Kane energy 2|p|²/m is under 0.01 eV. The first transition at that point whose mean Kane energy is 1 eV or more lies 0.93 eV higher.", "Some polarisation reaches 1 per μm at 1.85 eV, and at 2.27 eV all of them do, a spread of 0.41 eV. By axis, it is first reached at 1.85 eV along a, 2.27 eV along b and 2.01 eV along c.", "Up to 9 eV, the mean ε₂, smoothed by 0.1 eV, has a peak of 8.0 at 5.3 eV.", "Light of 589 nm lies above the direct gap, so the index there is the real part of a complex one, which we haven't tested and which can change fast with the wavelength. The mean index rises by 0.1176 from 656 to 486 nm, for an Abbe number of 16.9, which doesn't count, since the crystal absorbs at or near those wavelengths.", "Sunlight (AM1.5G) offers 30.6 mA/cm² above the band gap of 1.46 eV, of which a film 500 nm thick on a mirror, with no reflection at its front, absorbs 16.9 by direct transitions. With only the radiative loss of a perfect absorber with that gap, a film's efficiency would be 17.8%. With so indirect a gap a real film also absorbs with a phonon's help, as silicon does, and could be far more efficient.", "The remaining notes are on the crystal's structure and ground state.", "At its size, the gap in r²SCAN is typically 20 to 40% too narrow, by our tests, and can be under half the real one."]}, "run_times": {"this_property": ["HSE06 single point with band energies (18 atoms, 81 k-points, bands at 6 k-points): 61 s on 16 vCPUs (AMD EPYC).", "r²SCAN single point with independent-particle optics (18 atoms, 144 k-points, 186 bands, k·p interpolation between the k-points): 2.7 min on 4 vCPUs (AMD EPYC).", "r²SCAN single point with independent-particle optics (18 atoms, 144 k-points, 1 k-point for the optics, 82 empty bands): 70 s on 4 vCPUs (AMD EPYC).", "Together these used 32 vCPU-minutes."]}}